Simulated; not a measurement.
{"formula": "Rb3KRu2O8", "space_group": "P-3m1", "property": "Mössbauer parameters", "of": {"nucleus": "99Ru"}, "method": {"name": "r²SCAN", "program": "dft", "known_error": "In our tests its isomer shifts missed 11 measured ones by 0.06 mm/s on average, of a range of 1.9."}, "notes": ["The parameters are for atoms at rest. Velocities are for the γ ray of 89.4 keV. The coupling is eQVzz, for the excited level's tabulated quadrupole moment Q of +231 mb (Stone, IAEA, INDC(NDS)-0833, 2021).", "The hyperfine field rests on the calculated magnetic order, leaves out its orbital and dipolar parts, which can be as large, and isn't given as a value. In our tests on two oxides, with parallel spins, it was 0.9 and 2.9 times the measured one.", "The isomer shift is against Ru metal, from the density at the nucleus by a straight line that is fitted to the measured shifts of 11 sites. Four of those are complex ions, which we calculated in salts of our own choice. We haven't compared this nucleus's calculated couplings with measured ones.", "The gradients are those of the magnetic state, whose order, uneven filling of the orbitals or slight distortion can give a site a gradient or an asymmetry that the structure's symmetry forbids.", "The gradient at Ru depends on how its open d shell is filled, which spin–orbit coupling, left out here, can change. In our tests on four salts of Fe with nearly degenerate d orbitals, the splittings were mostly 1.6 to 3 times too large.", "The remaining notes are on the crystal's structure and ground state.", "r²SCAN can choose the wrong magnetic order, or give one to a crystal that really has none."], "caution": "The crystal's structure or ground state is in some doubt; see the notes after the results.", "values": {"sites": {"Ru": {"isomer_shift_mm_per_s": 0.46, "quadrupole_coupling_mm_per_s": 0.06, "Vzz_1e21_V_per_m2": 0.8, "asymmetry": 0.01, "Vzz_axis": "along c (towards a neighbouring O)", "contact_hyperfine_field_T": null}}}, "structure": {"cell": {"a": 6.249, "c": 8.082}, "sites": [["Rb", "1a", 0, 0, 0], ["Rb", "2d", "1/3", "2/3", 0.3466], ["K", "1b", 0, 0, 0.5], ["Ru", "2d", "1/3", "2/3", 0.7971], ["O", "2d", "1/3", "2/3", 0.0129], ["O", "6i", 0.1823, 0.8177, 0.7102]], "relaxed_in": "r²SCAN", "starting_structure": "a calculated one from the Alexandria database"}, "ground_state": {"method": "r²SCAN", "program": "dft", "energy_above_hull_meV_per_atom": 8, "magnetic_order": "antiferromagnetic"}, "notes_on_the_results": {"notes": ["At Ru the calculation gives a contact hyperfine field of size 31.2 T.", "By Löwdin's projections, Ru's d orbitals hold 5.98 electrons, and dxy + dx²−y² − (dxz + dyz)/2 − dz² is +0.15, with z along the axis of Vzz. These counts move charge from anions to cations, so they compare only between sites with like neighbours, and to about 0.03 electron. A positive imbalance makes Vzz more positive, but uneven p orbitals, which aren't counted, often outweigh it.", "The remaining notes are on the crystal's structure and ground state.", "Without a U, the gap in r²SCAN of a compound with moments on an open d shell can be several times too narrow.", "The ground state leaves out spin–orbit coupling, which is strong on Ru, and can change or remove the moments, and with them the order and any gap."]}, "run_times": {"this_property": ["r²SCAN single point with electric field gradients (28 atoms, 72 k-points, spin-polarised): 64 s on 16 vCPUs (Intel Xeon).", "r²SCAN single point (28 atoms, 72 k-points, spin-polarised): 1.9 min on 16 vCPUs (Intel Xeon).", "Together these used 47 vCPU-minutes."]}}